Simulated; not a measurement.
{"formula": "Ga2Te5", "space_group": "I4/m", "property": "point defect", "of": {"defect": "N on Te's site", "site": ["Te", "8h", 0.1855, 0.3303, 0]}, "method": {"name": "HSE06 supercell at one k-point, with the atoms held where r²SCAN+rVV10 left them after a search in PBEsol, and corrected for its size", "program": "VASP 6.6.1, with our DFT code for the band gap and the permittivities, and pydefect 0.10.1 for the correction", "known_error": "Only two deep acceptors' levels were checked, which were 0.06 and 0.13 eV deeper than measured."}, "notes": ["Charges from +1 to −1 were calculated, in a supercell of 56 atoms whose images lie 13.2 Å apart. There, at one mean-value k-point, away from Γ, VASP relaxed seven defect structures with PBEsol, and then, with r²SCAN+rVV10, the best at each charge that the defect held. A relaxation stops, often at its first step in the second functional, once it is predicted to gain under 4 meV more in the first or 8 meV in the second, and that gain is counted. One that runs out of steps may have up to 50 meV left. The size correction (after Kumagai and Oba) uses a static permittivity of 13 to 27 by axis. Of two sites it is on the one that is lowest at a charge of −1, by 1.56 eV in PBEsol. Its other charges were started only there, and on another site its levels may differ.", "Only the nearest neighbours are listed, so longer bonds may be left out.", "A shallow level's depth isn't the hybrid's own, since the model takes its mass and permittivity from the study in r²SCAN.", "The remaining notes are on the crystal's structure and ground state.", "Without spin–orbit coupling, a narrow gap in r²SCAN+rVV10 of a compound of Sb, Te, Hg or Tl can be too wide as well as too narrow."], "caution": "Some of these results are doubtful; see the notes after them.", "structure": {"cell": {"a": 8.004, "c": 6.862}, "sites": [["Ga", "4d", 0, 0.5, 0.25], ["Te", "2a", 0, 0, 0], ["Te", "8h", 0.1855, 0.3303, 0]], "relaxed_in": "r²SCAN+rVV10", "starting_structure": "a calculated one from the Materials Project"}, "values": {"host_band_gap_eV": 1.51, "stable_charges": [0, -1], "transition_levels": [{"charges": "0/-1", "above_valence_band_eV": 0.01, "below_conduction_band_eV": 1.5, "kind": "shallow acceptor"}]}, "ground_state": {"method": "r²SCAN+rVV10", "program": "our DFT code", "energy_above_hull_meV_per_atom": 0, "magnetic_order": "none"}, "notes_on_the_results": {"notes": ["VASP then ran HSE06 on two of the defect's structures and on the perfect cell, with the atoms held. Those are the states that were stable in r²SCAN or might become so, and the hybrid hasn't tested any other charge. The valence-band top is the perfect cell's highest level, moved by r²SCAN's step from its k-point to the true top, and the gap of 1.5 eV is HSE06's by our DFT code. These values leave out spin–orbit coupling, which narrows the ground state's gap by 0.05 eV.", "As the Fermi level rises through the gap, the defect's charge goes from 0 to −1. (0/−1) is shallow: no deeper state of its hole was found, and a hydrogen-like model with a calculated band mass of 0.44 free-electron masses binds it by roughly 0.014 eV. No positive state was found to be stable in the gap.", "Counting from the valence-band top, the study from r²SCAN+rVV10's energies, in the same gap, has (0/−1) shallow, about 0.014 eV from the valence-band top by a hydrogen-like model.", "At a charge of −1, it has 2 Ga at 1.93 Å and 1 Te at 2.06 Å, where Te had 2 Ga at 2.64 Å and 1 Te at 3.03 Å, and lies 0.9 Å off the site, and one Te atom has moved 0.8 Å towards the defect's site.", "In HSE06 some of the charge is in a band at a charge of 0, so that state is left out.", "These further numbers aren't settled. A state at a charge of 0 isn't counted, since some of the charge is in a band. If it is counted, then by HSE06's own states, at 0 and −1, (0/−1) lies 0.09 eV above the valence-band top. The energy of so spread a hole depends on the cell. At its one k-point, the perfect crystal's highest filled level lies 0.03 eV below the valence-band top, and the hole gains up to 0.07 eV by exchange with itself.", "The remaining notes are on the crystal's structure and ground state.", "Only estimates put some other structures of this formula higher, so one may still be lower. They rest on stored DFT results in our DFT code's r²SCAN, shifted by a fit to the scale of our DFT code's r²SCAN+rVV10. Only the shift depends on structures that a learned potential relaxed."]}, "run_times": {"this_property": ["Our DFT code, r²SCAN single point, 2 runs (7 atoms): 4 s (45 k-points) and 6 s (192 k-points) on 4 vCPUs (AMD EPYC).", "Our DFT code, r²SCAN single point with band energies, 3 runs (7 atoms): from 6 s (45 k-points, bands at 30 k-points) to 7 s (108 k-points, bands at 4 k-points) on 4 vCPUs (AMD EPYC), summing to 20 s.", "Our DFT code, HSE06 single point with band energies (7 atoms, 4×4×4 k-mesh, bands at 3 k-points): 37 s on 16 vCPUs (AMD EPYC).", "Our DFT code, r²SCAN DFPT Γ-point phonons, permittivity and Born charges with their ground state (7 atoms, 96 k-points, 7×7×7 k-mesh for the density and further k-points of its own for the field's response): 48 s on 16 vCPUs (AMD EPYC).", "pydefect, finite-size charge corrections, 7 runs: 2 s each on 4 vCPUs, summing to 14 s.", "Its runs, timed or not, include those on the perfect crystal, and the semilocal search for the defect's structures."]}}